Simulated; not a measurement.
{"formula": "CsAgSnCl6", "space_group": "P312", "property": "electric field gradients and quadrupole couplings", "method": {"name": "r²SCAN+rVV10", "program": "dft", "known_error": "In our tests on 74 crystals, 83 quadrupole couplings of various elements lay typically 10% from the measured ones, and within 25% four times in five, though small ones can be far off."}, "notes": ["The gradients are for atoms at rest. Vzz is the tensor's principal value of largest size. A coupling is the size of eQVzz/h, for the isotope's tabulated quadrupole moment Q (Stone, IAEA, INDC(NDS)-0833, 2021).", "Spin–orbit coupling is left out, which can move the gradients at and beside Sn. In our tests it moved some heavy elements' by next to nothing, and Bi's in Bi₂Se₃ by over half.", "The remaining notes are on the crystal's structure and ground state.", "r²SCAN+rVV10 puts Cu's and Ag's filled d levels too high, so such a compound's gap is typically 1 to 2 eV too narrow, and can close."], "structure": {"cell": {"a": 6.766, "c": 7.59}, "sites": [["Cs", "1a", 0, 0, 0], ["Ag", "1d", "1/3", "2/3", 0.5], ["Sn", "1f", "2/3", "1/3", 0.5], ["Cl", "6l", 0.3798, 0.0313, 0.6882]], "relaxed_in": "r²SCAN+rVV10", "starting_structure": "a calculated one from the Alexandria database"}, "values": {"sites": {"Cs": {"Vzz_1e21_V_per_m2": -6.07, "asymmetry": 0.0, "isotope": "133Cs", "quadrupole_coupling_size_MHz": 0.503, "highest_NQR_line_MHz": 0.108}, "Ag": {"Vzz_1e21_V_per_m2": 2.29, "asymmetry": 0.0}, "Sn": {"Vzz_1e21_V_per_m2": -0.34, "asymmetry": 0.0}, "Cl": {"Vzz_1e21_V_per_m2": 16.5, "asymmetry": 0.35, "Vzz_axis": "towards a neighbouring Sn", "isotope": "35Cl", "quadrupole_coupling_size_MHz": 32.7, "highest_NQR_line_MHz": 16.7}}}, "ground_state": {"method": "r²SCAN+rVV10", "program": "dft", "energy_above_hull_meV_per_atom": 63, "magnetic_order": "none"}, "notes_on_the_results": {"notes": ["By Löwdin's projections, Cl's p orbital along the axis of Vzz holds 1.62 electrons, and the two across it 1.92 each on average. These counts move charge from anions to cations, so they compare only between sites with like neighbours, and to about 0.03 electron. In our tests such counts followed large changes of a gradient, but not always those of about 10%."]}, "run_times": {"this_property": ["r²SCAN+rVV10 single point with electric field gradients (9 atoms, 150 k-points): 26 s on 4 vCPUs (Intel Xeon).", "r²SCAN+rVV10 single point (9 atoms, 150 k-points): 24 s on 4 vCPUs (Intel Xeon).", "Together these used 3.3 vCPU-minutes."]}}